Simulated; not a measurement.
{"formula": "CaMnInBr5", "space_group": "C2/c", "property": "effective masses", "method": {"name": "r²SCAN+U+rVV10 without spin–orbit coupling or phonons, as the bare bands' conductivity masses, averaged over each edge's carriers at 300 K", "program": "The DFT code and BoltzTraP2 26.3.1", "known_error": "We have no test on magnets, whose masses depend strongly on the functional and the U."}, "notes": ["A carrier's mass is the harmonic mean over directions.", "The distance to the next band is the least at one k-point, among the states within 0.1 eV of the edge.", "Spin–orbit coupling on its heavy atoms can change the masses markedly.", "The moments are held in their order, which a real crystal may have lost at 300 K. Another order, even of nearly the same energy, can halve or double a heavy mass.", "These masses can depend strongly on the U, and with the same U two codes differed by a quarter in one of our tests. Real carriers in such a crystal may hop as small polarons, which are left out.", "Coordinates of k are in the reciprocal axes of the conventional cell.", "The remaining notes are on the crystal's structure and ground state.", "In our tests on five chlorides and bromides, the gap in r²SCAN with a U was up to 1.5 eV too narrow.", "r²SCAN+U+rVV10 can choose the wrong magnetic order, or give one to a crystal that really has none."], "caution": "The crystal's structure or ground state is in some doubt; see the notes after the results.", "structure": {"cell": {"a": 9.245, "b": 12.42, "c": 10.101, "beta": 112.07}, "sites": [["Ca", "4a", 0, 0, 0], ["Mn", "4e", 0, 0.321, 0.25], ["In", "4e", 0, 0.6548, 0.25], ["Br", "4e", 0, 0.9044, 0.25], ["Br", "8f", 0.1306, 0.2076, 0.1211], ["Br", "8f", 0.1822, 0.4313, 0.4545]], "relaxed_in": "r²SCAN+U+rVV10 (U = 1.7 eV on Mn)", "starting_structure": "a calculated one from the Alexandria database"}, "values": {"electron_mass_mₑ": 1.5, "electron_masses_by_direction_mₑ": {"at 3° from [101]": 0.87, "at 9° from [10−1]": 1.8, "along b": 4.2}, "electron_density_of_states_mass_mₑ": 2.7, "effective_density_of_conduction_states_at_300_K_per_cm3": 1.1e+20, "conduction_bottom_at": "near k = (0.25, 0, −0.29)", "distance_to_the_next_conduction_band_of_its_spin_eV": 0.18, "hole_mass_mₑ": 1.8, "hole_masses_by_direction_mₑ": {"at 13° from [101]": 1.1, "along b": 1.6, "at 8° from [10−1]": 8.7}, "hole_density_of_states_mass_mₑ": 2.1, "effective_density_of_valence_states_at_300_K_per_cm3": 7.5e+19, "valence_top_at": "Γ", "distance_to_the_next_valence_band_of_its_spin_eV": 0.28}, "ground_state": {"method": "r²SCAN+U+rVV10", "program": "dft", "energy_above_hull_meV_per_atom": 63, "magnetic_order": "antiferromagnetic", "kind_of_order_is_decided_in_this_method": false}, "notes_on_the_results": {"notes": ["The remaining notes are on the crystal's structure and ground state.", "The magnetic order is undecided, since the lowest states are too close to rank with confidence.", "The gap depends on the order: in r²SCAN+U+rVV10 and on the same k-points, another state, with a net moment of 5.0 μB per formula unit, has a gap that is 0.06 eV narrower."]}, "run_times": {"this_property": ["r²SCAN+U+rVV10 single point with band energies, 7 runs (16 atoms, 84 k-points, spin-polarised): from 34 s (bands at 1 k-point) to 5.9 min (bands at 320 k-points) on 16 vCPUs (Intel Xeon), summing to 21 min.", "BoltzTraP2, band interpolation and Boltzmann transport (16 atoms, 14 bands, 495 irreducible k-points): 15 s on 4 vCPUs (Intel Xeon).", "Together these used 5.7 vCPU-hours."]}}